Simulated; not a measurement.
{"reaction": "Si(OtBu)4 + NH3 → Si(NH2)(OtBu)3 + tBuOH", "what": "Exchange of OtBu in tetrakis(tert-butoxy)silane with NH3, in the gas", "ligands": {"OtBu": "tert-butoxo", "NH2": "amido"}, "about": "Each species is calculated as one uncharged molecule in vacuum, in its lowest form found, whatever its form in a real solid, liquid or vapour. Molecules are chosen to fill series, and some have never been made.", "series": ["Exchange of OtBu in M(OtBu)4 with NH3, in the gas", "Exchange of X in SiX4 with NH3, in the gas", "Exchange of OtBu in Si(OtBu)4 with a co-reactant, in the gas"], "method": {"program": "The DFT code, in Gaussian basis sets, with all electrons and scalar relativity (X2C).", "structures": "Shapes, conformers and spins were searched with the learned potential OrbMol-v2. The lowest few of each spin were then relaxed in PBE0-D3(BJ), which also gave the harmonic vibrations. That used x2c-TZVPPall on C and H, and the energies' basis on other atoms.", "energies": "Single points on those structures, each with a search for lower electronic states, in x2c-TZVPPall (quadruple zeta from K on) with added diffuse functions, and with no counterpoise correction. Open shells are unrestricted, and so is a singlet where that lowers it. Each species has the spin that is lowest in ωB97M-V, which is the main method. ωB97M(2) is a double hybrid.", "thermal_terms": "An ideal gas at 1 bar, of rigid rotors with PBE0-D3(BJ)'s unscaled harmonic vibrations. The entropy of modes under about 100 cm⁻¹ is damped by Grimme's formula. Only one conformer counts, so entropies and free energies of floppy molecules are rough. All the methods share these terms, and the spin–orbit shift.", "charges_and_bond_orders": "Intrinsic charges and spin populations come from the DFT code's own form of intrinsic atomic orbitals, and bond orders are Wiberg–Mayer indices in similar orbitals.", "spin_orbit_coupling": "Only degenerate radicals' first-order lowering is counted, from their PBE0 orbitals, or for a free atom from the DFT code's built-in PBE atom."}, "check_against_measurements": "This reaction counts as unchecked, as the check had too few cases like it. On 30 measured exchange enthalpies (nearly all the mean, per ligand, of replacing all of a centre's halides, methyls or hydrides with HF or water), ωB97M-V is off by a mean of 5 kJ/mol (11%), and passes the marks that were set beforehand.", "check_of_the_search": "Of 139 random reactions that were searched again, with 2.5 times the effort and other random starts, 0 of 263 species and 2 of 32 saddles came out over 4 kJ/mol lower. The largest fall in a barrier was 41 kJ/mol (13%). The reaction enthalpies moved by a mean of 0.1 kJ/mol (0.04%). That leaves out 1 whose repeat hadn't ended.", "products_less_reactants": {"enthalpy_at_298_K_kJ_per_mol": {"ωB97M-V": 61.0, "PBE0-D3(BJ)": 54.7, "r²SCAN-D4": 58.4, "ωB97M(2)": 58.6}, "agreement": "The 4 values agree on its sign. They span 6 kJ/mol, or 10% of ωB97M-V's.", "its_parts_kJ_per_mol": {"ωB97M-V electronic energy": 62.2, "spin–orbit shift": 0.0, "PBE0-D3(BJ) zero-point energy": 2.0, "heating to 298 K": -3.2}, "PBE0-D3(BJ)_entropy_at_298_K_J_per_mol_K": 55, "ωB97M-V_Gibbs_energy_at_1_bar_kJ_per_mol": {"298 K": 45, "500 K": 31, "700 K": 16}, "D3(BJ)_dispersion's_part_of_PBE0's_value_kJ_per_mol": 16.7}, "barrier": {"path": "One step, in the reactant's spin, in which one molecule of the co-reactant binds to the centre, and passes a hydrogen to the leaving ligand's donor atom. No other mechanism was searched, and one may be faster. Any complex of the two reactants isn't calculated here. Where a Lewis acid meets a base such as NH3 or H2O, the barrier from their complex can be higher by 100 kJ/mol or more.", "search": "It's the lowest found in 48 tries with the learned potential OrbMol-v2, refined in PBE0-D3(BJ). Only the potential's own saddle, which lies close by, was followed downhill to both sides.", "check_against_measurements": "This kind of step is unchecked, as the check had no such case. A check on 9 measured activation energies (of β-hydride elimination from alkyls of B, Al and Ga, and of the decay of SiH4, Si2H6 and GeH4) missed its marks, as only 5 gave a saddle in PBE0. With ωB97M-V added for such saddles, 9 of the same cases give one, and ωB97M-V is off by a mean of 10 kJ/mol (6.3%), and most on Si2H6, whose saddle lies under its products. Its changes between like molecules are 83% off, and too few are clear for a verdict.", "from_the_separate_reactants_to_the_saddle_without_tunnelling": {"enthalpy_at_298_K_kJ_per_mol": {"ωB97M-V": 164.3, "PBE0-D3(BJ)": 154.2, "r²SCAN-D4": 155.1, "ωB97M(2)": 167.2}, "agreement": "The 4 values agree on its sign. They span 13 kJ/mol, or 8% of ωB97M-V's.", "its_parts_kJ_per_mol": {"ωB97M-V electronic energy": 170.0, "spin–orbit shift": 0.0, "PBE0-D3(BJ) zero-point energy": 0.4, "heating to 298 K": -6.1}, "PBE0-D3(BJ)_entropy_at_298_K_J_per_mol_K": -158, "ωB97M-V_Gibbs_energy_at_1_bar_kJ_per_mol": {"298 K": 211, "500 K": 242, "700 K": 272}, "D3(BJ)_dispersion's_part_of_PBE0's_value_kJ_per_mol": -17.8}, "saddle_in_PBE0-D3(BJ)": {"imaginary_wavenumber_cm⁻¹": 916, "breaking": [{"bond": "N–H", "length_Å": 1.18, "order": 0.53}, {"bond": "Si–O", "length_Å": 2.068, "order": 0.34}], "forming": [{"bond": "O–H", "length_Å": 1.301, "order": 0.32}, {"bond": "Si–N", "length_Å": 1.872, "order": 0.56}], "moving_hydrogen's_intrinsic_charge_e": 0.34, "centre's_intrinsic_charge_e": 1.7, "atoms_Å": "Si 0.000 0.000 0.000; C 1.552 1.784 2.725; C 1.911 1.746 1.247; C 3.422 1.641 1.091; C 1.403 2.976 0.517; O 1.382 0.566 0.647; H 0.473 1.836 2.849; H 2.015 2.649 3.203; H 1.922 0.883 3.220; H 3.913 2.495 1.562; H 3.791 0.728 1.561; H 3.698 1.625 0.036; H 1.836 3.880 0.948; H 1.685 2.929 -0.537; H 0.321 3.038 0.585; C -1.898 1.885 -2.936; C -0.973 0.738 -2.554; C 0.394 0.964 -3.179; C -1.581 -0.581 -3.005; O -0.894 0.779 -1.125; H -1.474 2.839 -2.620; H -2.873 1.767 -2.462; H -2.041 1.913 -4.018; H 1.067 0.146 -2.937; H 0.303 1.038 -4.265; H 0.825 1.896 -2.808; H -0.940 -1.413 -2.720; H -1.710 -0.587 -4.089; H -2.563 -0.716 -2.546; C 1.980 -2.629 0.474; C 1.754 -2.064 -0.926; C 3.009 -1.328 -1.381; C 1.453 -3.206 -1.888; O 0.637 -1.199 -0.989; H 2.142 -1.825 1.194; H 2.864 -3.269 0.482; H 1.133 -3.245 0.788; H 3.213 -0.489 -0.720; H 3.871 -1.998 -1.378; H 2.878 -0.948 -2.395; H 1.294 -2.815 -2.894; H 0.548 -3.733 -1.579; H 2.277 -3.921 -1.920; C -3.448 0.829 0.740; C -2.377 1.705 1.391; C -2.297 3.046 0.676; C -2.740 1.936 2.855; O -1.114 1.061 1.382; H -3.191 0.622 -0.297; H -3.547 -0.119 1.276; H -4.421 1.323 0.768; H -1.943 2.910 -0.343; H -1.615 3.717 1.201; H -3.279 3.523 0.646; H -1.975 2.545 3.339; H -2.806 0.984 3.388; H -3.700 2.447 2.948; N -0.793 -1.195 1.202; H -1.172 -0.198 1.705; H -1.510 -1.768 0.777; H -0.131 -1.793 1.678"}}, "rates": {"method": "Transition-state theory for this one path, with no tunnelling or recrossing, for a free precursor molecule in 100 Pa of the co-reactant. It's capped where the step or its reverse would outrun the collisions of hard spheres 5 Å across. Where the two bind by over about 90 kJ/mol, most of the precursor can be held as their complex, and reacts more slowly than this. It's the forward rate alone, in the high-pressure limit, so a small molecule at a reactor's pressure can be far slower, and a surface far faster. The rates aren't checked against measurements, and an error of 10 kJ/mol changes one 8-fold at 300 °C. The methods share their entropies, whose error can be tenfold too, and isn't in the spread.", "200 °C": {"log10_of_the_rate_per_s": {"ωB97M-V": -16.3, "PBE0-D3(BJ)": -15.2, "r²SCAN-D4": -15.3, "ωB97M(2)": -16.6}, "spread_across_methods_in_powers_of_ten": 1.4, "in_ωB97M-V": {"set_by": "the saddle", "ΔH_kJ_per_mol": 165, "log10_of_the_prefactor_of_exp(−ΔH/RT)_per_s": 1.9}}, "300 °C": {"log10_of_the_rate_per_s": {"ωB97M-V": -13.0, "PBE0-D3(BJ)": -12.1, "r²SCAN-D4": -12.2, "ωB97M(2)": -13.3}, "spread_across_methods_in_powers_of_ten": 1.2, "in_ωB97M-V": {"set_by": "the saddle", "ΔH_kJ_per_mol": 165, "log10_of_the_prefactor_of_exp(−ΔH/RT)_per_s": 2.1}}, "400 °C": {"log10_of_the_rate_per_s": {"ωB97M-V": -10.6, "PBE0-D3(BJ)": -9.9, "r²SCAN-D4": -9.9, "ωB97M(2)": -10.9}, "spread_across_methods_in_powers_of_ten": 1.0, "in_ωB97M-V": {"set_by": "the saddle", "ΔH_kJ_per_mol": 166, "log10_of_the_prefactor_of_exp(−ΔH/RT)_per_s": 2.3}}}, "species": [{"species": "Si(OtBu)4", "name": "tetrakis(tert-butoxy)silane", "formula": "C16H36O4Si", "spin": "singlet", "starts_relaxed": {"by the learned potential": 48, "by DFT, until clearly higher": 2}, "in_PBE0-D3(BJ)": {"bonds_to_the_centre": [{"ligand": "OtBu", "count": 4, "distances_Å": {"Si–O": 1.625}, "bond_order": 0.78, "relaxed_force_constant_N_per_m": 480, "ligand's_intrinsic_charge_e": -0.44}], "angles_degrees": {"O–Si–O": [107, 114]}, "centre's_charge_e": {"intrinsic": 1.76, "Bader": 3.28}, "dipole_moment_D": 0.0, "highest_filled_level_eV": -7.63, "orbital_gap_eV": 7.39, "zero_point_energy_kJ_per_mol": 1333.4, "entropy_at_298_K_J_per_mol_K": 717, "strongest_harmonic_infrared_bands_[cm⁻¹,km/mol]": [[1079, 391], [1093, 801], [1223, 494], [1392, 151], [3138, 296]], "atoms_Å": "Si 0.000 0.000 0.000; C 2.103 1.536 2.306; C 2.009 1.748 0.802; C 3.388 1.969 0.206; C 1.099 2.925 0.482; O 1.516 0.547 0.204; H 1.117 1.329 2.720; H 2.514 2.422 2.794; H 2.757 0.689 2.524; H 3.857 2.858 0.633; H 4.027 1.108 0.408; H 3.317 2.098 -0.875; H 1.508 3.842 0.911; H 1.009 3.059 -0.596; H 0.101 2.769 0.894; C -1.344 2.018 -3.086; C -0.745 0.716 -2.582; C 0.705 0.594 -3.024; C -1.558 -0.472 -3.074; O -0.840 0.772 -1.157; H -0.771 2.868 -2.711; H -2.373 2.118 -2.738; H -1.341 2.049 -4.177; H 1.149 -0.331 -2.655; H 0.766 0.593 -4.114; H 1.294 1.432 -2.647; H -1.153 -1.400 -2.669; H -1.541 -0.524 -4.164; H -2.596 -0.376 -2.751; C 1.040 -2.539 1.571; C 0.914 -2.626 0.057; C 2.284 -2.554 -0.600; C 0.196 -3.905 -0.341; O 0.111 -1.558 -0.448; H 1.541 -1.617 1.868; H 1.622 -3.382 1.948; H 0.055 -2.562 2.041; H 2.773 -1.613 -0.351; H 2.914 -3.380 -0.266; H 2.182 -2.616 -1.685; H 0.077 -3.947 -1.424; H -0.795 -3.941 0.115; H 0.760 -4.782 -0.018; C -2.844 -0.981 0.971; C -2.177 0.162 1.723; C -2.829 1.490 1.369; C -2.241 -0.083 3.220; O -0.787 0.238 1.402; H -2.791 -0.822 -0.107; H -2.358 -1.929 1.203; H -3.896 -1.053 1.255; H -2.737 1.683 0.300; H -2.343 2.302 1.912; H -3.888 1.482 1.637; H -1.731 0.721 3.754; H -1.752 -1.025 3.472; H -3.277 -0.126 3.562"}}, {"species": "NH3", "name": "ammonia", "formula": "H3N", "smiles": "N", "spin": "singlet"}, {"species": "Si(NH2)(OtBu)3", "name": "aminotris(tert-butoxy)silane", "formula": "C12H29NO3Si", "spin": "singlet", "starts_relaxed": {"by the learned potential": 48, "by DFT, until clearly higher": 2}, "in_PBE0-D3(BJ)": {"bonds_to_the_centre": [{"ligand": "NH2", "count": 1, "distances_Å": {"Si–N": 1.709}, "bond_order": 0.85, "relaxed_force_constant_N_per_m": 399, "ligand's_intrinsic_charge_e": -0.37}, {"ligand": "OtBu", "count": 2, "distances_Å": {"Si–O": 1.623}, "bond_order": 0.79, "relaxed_force_constant_N_per_m": 487, "ligand's_intrinsic_charge_e": -0.44}, {"ligand": "OtBu", "count": 1, "distances_Å": {"Si–O": 1.633}, "bond_order": 0.76, "relaxed_force_constant_N_per_m": 460, "ligand's_intrinsic_charge_e": -0.45}], "angles_degrees": {"N–Si–O": [103, 110, 117], "O–Si–O": [105, 107, 116]}, "centre's_charge_e": {"intrinsic": 1.71, "Bader": 3.25}, "dipole_moment_D": 0.94, "highest_filled_level_eV": -7.14, "orbital_gap_eV": 6.87, "zero_point_energy_kJ_per_mol": 1069.8, "entropy_at_298_K_J_per_mol_K": 641, "strongest_harmonic_infrared_bands_[cm⁻¹,km/mol]": [[887, 182], [1078, 466], [1099, 437], [1225, 360], [3137, 280]], "atoms_Å": "Si 0.000 0.000 0.000; N -0.923 0.262 1.414; H -0.608 -0.166 2.269; H -1.927 0.262 1.362; C 2.943 -1.825 0.204; C 2.762 -0.334 -0.038; C 2.784 -0.026 -1.528; C 3.842 0.458 0.680; O 1.526 0.078 0.547; H 3.905 -2.164 -0.187; H 2.146 -2.387 -0.282; H 2.913 -2.036 1.275; H 3.747 -0.310 -1.956; H 2.631 1.040 -1.703; H 2.001 -0.577 -2.050; H 4.832 0.183 0.311; H 3.695 1.528 0.521; H 3.801 0.262 1.752; C -1.100 -3.463 -1.508; C -1.182 -1.950 -1.612; C -2.560 -1.468 -1.179; C -0.878 -1.496 -3.032; O -0.173 -1.445 -0.741; H -1.299 -3.784 -0.484; H -0.101 -3.804 -1.786; H -1.826 -3.938 -2.171; H -3.331 -1.896 -1.822; H -2.764 -1.773 -0.151; H -2.627 -0.380 -1.250; H -0.890 -0.408 -3.092; H -1.616 -1.897 -3.730; H 0.109 -1.850 -3.335; C -1.929 2.876 -0.596; C -0.525 2.529 -1.067; C 0.513 3.129 -0.131; C -0.305 3.021 -2.488; O -0.403 1.107 -1.128; H -2.080 2.538 0.430; H -2.671 2.400 -1.240; H -2.090 3.956 -0.627; H 1.521 2.879 -0.462; H 0.415 4.216 -0.113; H 0.381 2.753 0.885; H -1.040 2.574 -3.160; H 0.690 2.740 -2.834; H -0.399 4.107 -2.542"}}, {"species": "tBuOH", "name": "tert-butanol", "formula": "C4H10O", "smiles": "CC(C)(C)O", "spin": "singlet"}], "run_times": ["search over shapes, conformers and spins, with the learned potential OrbMol-v2, 4 runs (4 to 57 atoms): 11 to 513 s each on 4 vCPUs (AMD EPYC).", "PBE0-D3(BJ) relaxations and vibrations, in the DFT code (57 atoms): 417 s on 32 vCPUs (AMD EPYC).", "single points in four functionals, with PBE0's charges and bond orders, in the DFT code, 2 runs (57 to 61 atoms): 286 to 403 s each on 32 vCPUs (AMD EPYC).", "PBE0-D3(BJ) relaxations and vibrations, in the DFT code, 2 runs (4 to 15 atoms): 7 to 30 s each on 4 vCPUs (AMD EPYC).", "single points in four functionals, with PBE0's charges and bond orders, in the DFT code, 2 runs (4 to 15 atoms): 15 to 38 s each on 4 vCPUs (AMD EPYC).", "PBE0-D3(BJ) relaxations and vibrations, in the DFT code (46 atoms): 575 s on 16 vCPUs (AMD EPYC).", "single points in four functionals, with PBE0's charges and bond orders, in the DFT code (46 atoms): 394 s on 16 vCPUs (AMD EPYC).", "search for the saddle point, with the learned potential OrbMol-v2 (61 atoms): 2,726 s on 4 vCPUs (AMD EPYC).", "PBE0-D3(BJ) saddle search and vibrations, in the DFT code (61 atoms): 599 s on 32 vCPUs (AMD EPYC)."]}